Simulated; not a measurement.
{"formula": "TaAuAl2", "space_group": "P4/mmm", "property": "Bader charges", "method": {"name": "r²SCAN, with Bader's analysis of the density", "program": "our DFT code", "known_error": "In our tests on over 100 crystals, our DFT code's and VASP's mean charges of an element differed by 0.01 e in the median, and by about 0.3 e at most, in perchlorates, where our DFT code's match a calculation with all the electrons."}, "notes": ["A Bader charge is not an oxidation state: in a salt it's usually smaller, and in an alloy it also counts how the atoms share the space.", "Our own script averages the atoms' charges, and gives any maximum of the density on a bond between two like atoms of a non-metal or metalloid to those atoms.", "Electrons between the atoms, as in an electride, count as an atom's unless the density has a maximum there.", "The values leave out spin–orbit coupling."], "structure": {"cell": {"a": 4.122, "c": 3.77}, "sites": [["Ta", "1a", 0, 0, 0], ["Au", "1c", 0.5, 0.5, 0], ["Al", "2e", 0, 0.5, 0.5]], "relaxed_in": "r²SCAN", "starting_structure": "a calculated one from the Alexandria database"}, "values": {"mean_charges_e": {"Ta": 0.01, "Au": -2.09, "Al": 1.04}, "mean_basin_volumes_Å3": {"Ta": 19.1, "Au": 24.9, "Al": 10.0}}, "ground_state": {"method": "r²SCAN", "program": "our DFT code", "energy_above_hull_meV_per_atom": 99, "magnetic_order": "none"}, "run_times": {"this_property": ["Our DFT code, r²SCAN single point with Bader charges (4 atoms, 3,072 k-points): 20 s on 4 vCPUs (Intel Xeon)."]}}